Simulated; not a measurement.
{"formula": "Na5LiO2Se", "space_group": "P4/mmm", "property": "band gap", "method": {"name": "HSE06, without phonons or spin–orbit coupling, but for the values that name the coupling", "program": "dft", "known_error": "In our tests on 150 semiconductors to which it gave 1 to 4 eV, HSE06 missed the measured gap by 0.3 eV on average, and was up to about 1 eV too narrow in ionic ones."}, "notes": ["In our tests on 16 gaps under 4 eV, HSE06 with the coupling was 0.2 eV narrower than measured on average, and it can be 1 eV narrower in an ionic crystal."], "structure": {"cell": {"a": 4.511, "c": 8.415}, "sites": [["Na", "1a", 0, 0, 0], ["Na", "4i", 0, 0.5, 0.2358], ["Li", "1b", 0, 0, 0.5], ["O", "2g", 0, 0, 0.2893], ["Se", "1c", 0.5, 0.5, 0]], "relaxed_in": "r²SCAN", "starting_structure": "a calculated one, made by putting other elements into a structure from the Materials Project or the Crystallography Open Database and relaxing it with the learned potential PET-OMat"}, "values": {"band_gap_eV": 2.31, "gap_type": "indirect", "valence_top_at": "Z", "conduction_bottom_at": "Γ", "least_direct_gap_eV": 2.36, "least_direct_gap_at": "Γ", "band_gap_with_spin_orbit_eV": 2.23}, "ground_state": {"method": "r²SCAN", "program": "dft", "energy_above_hull_meV_per_atom": 46, "band_gap_eV": 1.73, "magnetic_order": "none"}, "notes_on_the_results": {"notes": ["The gap with spin–orbit coupling is HSE06's, less the 0.08 eV that the coupling takes from the gap in r²SCAN on this structure."]}, "run_times": {"this_property": ["HSE06 single point with band energies (9 atoms, 75 k-points, bands at 4 k-points): 18 s on 16 vCPUs (Intel Xeon).", "r²SCAN+SOC single point with band energies (9 atoms, 75 k-points, with a search for the band edges over many further k-points): 7 s on 16 vCPUs (Intel Xeon).", "Together these used 6.7 vCPU-minutes.", "Of these, the runs added for a study of the band edges with spin–orbit coupling (methods run: r²SCAN+SOC) used 1.9 vCPU-minutes.", "A calculation may also rest on runs that weren't added for it."]}}